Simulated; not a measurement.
{"formula": "Ti3NbPd12", "space_group": "P4/mmm", "property": "altermagnetism and spin splitting", "method": {"name": "r²SCAN", "program": "dft", "known_error": "Its classing of a given order agreed with a second analysis for all 137 antiferromagnets in our tests, so it is as sure as the calculated order and structure."}, "caution": "The crystal's structure or ground state is in some doubt; see the notes after the results.", "values": {"is_altermagnet": false, "largest_spin_moment_within_a_sphere_μB": 0.38}, "structure": {"cell": {"a": 3.909, "c": 15.625}, "sites": [["Ti", "1a", 0, 0, 0], ["Ti", "2g", 0, 0, 0.2461], ["Nb", "1b", 0, 0, 0.5], ["Pd", "1c", 0.5, 0.5, 0], ["Pd", "1d", 0.5, 0.5, 0.5], ["Pd", "2h", 0.5, 0.5, 0.2493], ["Pd", "4i", 0, 0.5, 0.1244], ["Pd", "4i", 0, 0.5, 0.3736]], "relaxed_in": "r²SCAN", "starting_structure": "a calculated one from the Alexandria database"}, "ground_state": {"method": "r²SCAN", "program": "dft", "energy_above_hull_meV_per_atom": 42, "magnetic_order": "antiferromagnetic"}, "notes_on_the_results": {"notes": ["In the calculated order, spins are opposed in all of the Ti1–Ti2 pairs at 3.84 Å and in all of the Nb–Nb pairs at 3.91 Å. An element's sites are numbered as they come in the structure. The real crystal's pattern can be another.", "It isn't an altermagnet, since a translation takes one spin's atoms to the other's, which makes the two spins' bands the same at every k-point. None of the orders that were searched is one.", "The remaining notes are on the crystal's structure and ground state.", "DFT often gives a metal weak moments that the real one lacks, so this one's may not be real."]}}